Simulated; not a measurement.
{"formula": "NdB6", "space_group": "Pm-3m", "property": "relaxed structure and ground state", "method": {"name": "LAK", "program": "VASP 6.6.1", "in_general": "The crystal is relaxed with density functional theory in VASP, a plane-wave PAW code, using LAK, a meta-GGA functional, with spin. DFT starts from a learned potential's guess (PET-MAD or PET-OMat) where that lies near the starting structure, and from the starting structure too where the guess goes far. A few collinear magnetic orders are tried wherever a moment survives, and the relaxation keeps the starting symmetry unless such an order lowers it. All this is at 0 K, for perfectly ordered crystals, without zero-point energy, spin–orbit coupling, a Hubbard U or long-range dispersion forces. VASP gives the energies, forces and stresses, and our own optimiser moves the atoms and the cell, with the stress corrected for the finite cutoff.", "caveats": ["Holding 4f in the core can leave false steps in formation energy against La and Lu, which keep it in the valence. We haven't measured them in LAK. A frozen 4f shell overstates the lanthanides' contraction. In our r²SCAN tests against measured cells, insulators' volumes were typically 2% too large with Pr or Nd and 1 to 2% too small with Dy to Tm, against 0.5% too large with Y, La or Lu.", "Our PAW files hold the 4f electrons of Nd in the core, as those of a trivalent ion, so its 4f moments and levels are left out unless a method treats that shell by name."]}, "notes": ["Nd is calculated as trivalent, with its 4f electrons held in the core, so their moment and levels are left out.", "Holding 4f in the core can leave false steps in formation energy against La and Lu, which keep it in the valence. We haven't measured them in LAK. A frozen 4f shell overstates the lanthanides' contraction. In our r²SCAN tests against measured cells, insulators' volumes were typically 2% too large with Pr or Nd and 1 to 2% too small with Dy to Tm, against 0.5% too large with Y, La or Lu."], "structure": {"cell": {"a": 4.144}, "sites": [["Nd", "1a", 0, 0, 0], ["B", "6f", 0.2001, 0.5, 0.5]], "relaxed_in": "LAK", "starting_structure": "a measured one from the Crystallography Open Database", "before_relaxation": {"space_group": "Pm-3m", "cell": {"a": 4.128}, "sites": [["Nd", "1a", 0, 0, 0], ["B", "6f", 0.207, 0.5, 0.5]]}}, "values": {"volume_Å3_per_atom": 10.16, "density_g_per_cm3": 4.88, "formation_energy_eV_per_atom": -0.515, "band_gap_eV": 0.0, "magnetic_order_without_4f_moments": "none"}, "measured": ["Measured at an unlisted temperature: a = 4.128 Å (Blum and Bertaut, Acta Crystallographica 7, 81, 1954; COD 2311004). The relaxed volume is 1.2% larger. In the measured cell, the relaxed fractional coordinates put every atom within 0.03 Å of its measured place."], "notes_on_the_results": {"notes": ["Relaxed NdB₆: space group Pm-3m, 7 atoms in the primitive cell, 10.16 Å³ per atom, 4.88 g/cm³", "Neighbours: Nd has 24 B at 3.04 Å. B has 5 B (1 at 1.66 and 4 at 1.76 Å) and 4 Nd at 3.04 Å.", "Formation energy: −0.515 eV per atom, from double hcp Nd (space group P6_3/mmc, with weak antiferromagnetic 5d moments in LAK) and α-rhombohedral B (space group R-3m).", "Magnetism: no moments survive from a start with parallel spins. Nd's 4f moment is left out, since its 4f electrons are held in the core.", "Band gap (LAK): none, so it is a metal. The density of states at the Fermi level, averaged over about 0.1 eV, is 0.11 per eV per atom."]}, "run_times": {"this_calculation": ["VASP, LAK single point, 2 runs (7 atoms): 26 s (5×5×5 k-mesh, spin-polarised, light settings) and 34 s (686 k-points) on 4 vCPUs (AMD EPYC).", "The learned potential PET-OMat, finite-difference Hessian to precondition DFT's relaxation (7 atoms): 13 s on 4 vCPUs (AMD EPYC).", "VASP, LAK relaxation (7 atoms, 250 k-points, 3 steps): 53 s on 4 vCPUs (AMD EPYC).", "VASP, LAK single point with band energies (7 atoms, 686 k-points, bands at 78 k-points): 81 s on 4 vCPUs (AMD EPYC).", "Together these used 14 vCPU-minutes."]}}